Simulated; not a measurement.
{"formula": "NaNO2", "space_group": "Imm2", "property": "the optical frequencies, with the atoms that move in each", "method": {"name": "lattice dynamics at Γ, starting from the crystal as relaxed in r²SCAN", "program": "our DFT code", "run_in": "r²SCAN", "as_run": ["Our DFT code calculated the vibrations at Γ by perturbation theory in r²SCAN, for the relaxed crystal."], "in_general": "The harmonic frequencies at the zone centre of the primitive cell are calculated in the ground state's own method and magnetic order, for a metal or an insulator. They leave out the longitudinal shift, anharmonicity and the rest of the zone, so they can't show that a crystal is stable. Against 15 or more crystals' measurements, r²SCAN's and HSE06's highest frequency was typically 2 or 3% off, more if soft. Our DFT code gives the force constants, or VASP the forces on displaced atoms, from which our own scripts take them. The scripts impose the crystal's symmetry and the acoustic sum rule, and find the modes."}, "notes": ["Our DFT code calculated the vibrations at Γ by perturbation theory in r²SCAN, for the relaxed crystal."], "structure": {"cell": {"a": 3.488, "b": 5.389, "c": 5.514}, "sites": [["Na", "2a", 0, 0, 0], ["N", "2a", 0, 0, 0.4639], ["O", "4d", 0, 0.1959, 0.5875]], "relaxed_in": "r²SCAN", "starting_structure": "a measured one from the Crystallography Open Database"}, "values": {"lowest_optical_vibration_at_Γ_in_cm⁻¹": 139, "highest_vibration_at_Γ_without_the_longitudinal_shift_in_cm⁻¹": 1367}, "notes_on_the_results": {"notes": ["Optical vibrations at Γ in cm⁻¹, each with the element that has the largest share of its kinetic energy: 139 (100% O), 167 (61% Na), 168 (65% O), 212 (52% O), 215 (67% Na), 251 (50% N), 842 (82% O), 1247 (64% N), 1367 (53% N). In a polar crystal these are the transverse frequencies.", "Each element's frequency in cm⁻¹, if one of its atoms moved in every primitive cell, all in step, with the other atoms held, as a root mean square over sites and directions: Na 162, N 847 and O 596. That leaves out the forces between an atom and its own copies, the nearest 3.5 Å away, so an atom that moved alone could be far faster. The root mean square of all the frequencies at Γ, with the three acoustic ones as zero, is 603 cm⁻¹."]}, "run_times": {"this_calculation": ["Our DFT code, r²SCAN DFPT Γ-point phonons with their ground state (4 atoms, 180 k-points): 23 s on 4 vCPUs (AMD EPYC)."]}}